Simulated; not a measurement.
{"conductor": "RuAl (CsCl type)", "boundary": "Σ3 (112)[1-10] symmetric tilt boundary", "disorientation_deg": 60.0, "guest": "W in place of Al", "series": ["The resistance that guests add to the Σ3 (112)[1-10] symmetric tilt boundary of RuAl (CsCl type)", "The resistance that W adds to conductors' grain boundaries"], "method": "Landauer transmission at zero bias between two semi-infinite perfect crystals, from plane-wave PAW DFT in our DFT code, in r²SCAN, PBEsol and LAK (the meta-GGA of Lebeda, Aschebrock and Kümmel), all on one structure. The junction's potential comes from a slab of 78 atoms, with about 15 Å or more of each crystal, k-points that span 38 Å or more, a Gaussian smearing of 0.1 eV and no search for lower electronic states. Each crystal's potential comes from a bulk run of its own. The plane waves fade out smoothly around 450 eV in r²SCAN, 360 eV in PBEsol and 570 eV in LAK. The conductance per area, G, is averaged over the electrons' energies at 300 K, with the atoms at rest, and is summed over 830 inequivalent k-points in r²SCAN, which the program refined. With G₁ and G₂ the perfect crystals' ballistic conductances, the specific resistance is 1/G − (1/G₁ + 1/G₂)/2, a formula that takes the arriving electrons' directions to be randomised. 1 fΩ m² is 10⁻¹⁵ Ω m². Those sizes and methods are of the cell with 4.59 guests per nm². The clean boundary has the same cutoffs, in its own repeat.", "structure_found_by": "The clean boundary is flat, ordered and at 0 K. 1,492 trials on interatomic potentials, ranked by the learned potential PET-MAD, proposed its forms, at the crystal's own composition. r²SCAN relaxed the best in a periodic bicrystal, whose boundaries are about 14 Å apart, and this is the lowest that ended soundly, or the simplest that ties with it. It was then set between two perfect crystals at r²SCAN's lattice, which were held at the offset of that bicrystal's grains, and r²SCAN relaxed the 18 Å between them again, in a slab with about 7 Å or more of each. At 1.15 guests per nm², a learned potential proposed the guest's sites, r²SCAN relaxed 3 of them, and the lowest sound one was taken. Each denser cell starts from that site in a smaller repeat, with no new search, so it needn't be the lowest form at its coverage, and whether it would form wasn't calculated. Every cell was relaxed as a bicrystal with guests at one of its two boundaries, whose grains could part and slide, and then between perfect crystals as the clean one was. The guests are an ordered array, and not a random one. The dilute guest had no moment over 0.1 μB, so no cell has spin.", "tests": "On 15 ordered grain boundaries in 11 conductors, 25 Å of each crystal in the slab changed the resistance by at most 0.5%. Relaxing a region about 10 Å thicker around each of those boundaries changed its resistance by at most 2%. As a second code, SIESTA with TBtrans repeated 200 of our smaller ordered boundaries in PBEsol, on the same structures and by the same formula. Of those, 95 had a guest, and 183 were drawn at random. It gave no result on 2 more. Our DFT code's whole resistance differed from SIESTA's by a median 1.3%, and by at most 20%. In seven null tests, in which the guest was the host's own atom in a shaken supercell, the resistance came within 1.5% of the clean boundary's, and our margin for a real change is twice that. Without the refined run, what the guests add in the main method moved by a median 0.2% of the clean boundary's resistance, and by at most 3%, in 51 cells of 19 cases. A null test at copper's coherent twin was then 3.6% off, so without that run the margin is 7% at a boundary that reflects under a tenth.", "lab_check": "We found no usable measurement of what a known amount of an impurity adds to a boundary's resistance. On elemental metals' clean boundaries this method missed its lab check, as in earlier studies, since real polycrystals resisted up to several times as much.", "the_dilute_site": {"about": "In r²SCAN, PBEsol and RPBE, on r²SCAN's structures, scaled to each method's lattice, at a fixed length and at 0 K. A negative energy favours the boundary over the guest's lowest such site in the bulk. In 20 tests, twice the area moved such an energy by about 0.04 eV on average (3 to 6% of the mean size), and by 0.2 eV at most. The lab check above isn't of these energies.", "sort": "in place of Al", "distance_from_the_boundary's_plane_A": 0.0, "segregation_energy_eV": {"r²SCAN": -0.26, "PBEsol": -0.37, "RPBE": -0.3}}, "by_coverage": [{"guests_per_nm2": 1.15, "guests'_spacing_along_their_rows_and_between_those_A": [9.9, 8.8], "doubts": ["Some of these results are doubtful; see the notes after them."], "results": {"r²SCAN": {"specific_resistance_fOhm_m2": 0.708, "conductance_per_fOhm_m2": 0.6935, "perfect_crystal's_ballistic_conductance_per_fOhm_m2": 1.36, "percent_of_channels_reflected": 49.1, "program's_estimate_of_the_k_sum's_error_in_the_conductance_percent": 0.8}, "PBEsol": {"specific_resistance_fOhm_m2": 0.682, "conductance_per_fOhm_m2": 0.707, "perfect_crystal's_ballistic_conductance_per_fOhm_m2": 1.37, "percent_of_channels_reflected": 48.2, "program's_estimate_of_the_k_sum's_error_in_the_conductance_percent": 0.8}, "LAK": {"specific_resistance_fOhm_m2": 0.742, "conductance_per_fOhm_m2": 0.6779, "perfect_crystal's_ballistic_conductance_per_fOhm_m2": 1.36, "percent_of_channels_reflected": 50.3, "program's_estimate_of_the_k_sum's_error_in_the_conductance_percent": 0.8}}, "clean_boundary's_specific_resistance_fOhm_m2": {"r²SCAN": 0.655, "PBEsol": 0.622, "LAK": 0.697}, "added_resistance_fOhm_m2": {"r²SCAN": 0.053, "PBEsol": 0.06, "LAK": 0.045}, "added_as_percent_of_the_clean": {"r²SCAN": 8, "PBEsol": 10, "LAK": 6}, "agreement": "All 3 methods with a value have it raise the resistance, by 6% to 10%.", "in_r²SCAN": {"guest's_neighbours_within_1.25_times_its_shortest_bonds_A": {"Ru": [2.53, 2.57, 2.62, 2.62, 2.63, 2.63, 2.63, 2.63], "Al": [3.02, 3.02, 3.02, 3.02, 3.11, 3.11]}, "widening_over_the_clean_boundary_A": 0.03, "grains'_slide_from_the_start_A": 0.0, "largest_change_in_a_distance_under_3.5_A_from_the_start_A": 0.01, "guest's_Bader_charge_e": 0.86}, "notes_on_the_results": {"doubts": ["In r²SCAN and PBEsol and LAK this cell or the clean one lacks the second, refined self-consistent run, so their difference is less sure."]}}, {"guests_per_nm2": 2.29, "guests'_spacing_along_their_rows_and_between_those_A": [6.7, 6.5], "doubts": ["Some of these results are doubtful; see the notes after them."], "results": {"r²SCAN": {"specific_resistance_fOhm_m2": 0.804, "conductance_per_fOhm_m2": 0.6513, "perfect_crystal's_ballistic_conductance_per_fOhm_m2": 1.37, "percent_of_channels_reflected": 52.4, "program's_estimate_of_the_k_sum's_error_in_the_conductance_percent": 0.6}, "PBEsol": {"specific_resistance_fOhm_m2": 0.777, "conductance_per_fOhm_m2": 0.6629, "perfect_crystal's_ballistic_conductance_per_fOhm_m2": 1.37, "percent_of_channels_reflected": 51.5, "program's_estimate_of_the_k_sum's_error_in_the_conductance_percent": 0.7}, "LAK": {"specific_resistance_fOhm_m2": 0.834, "conductance_per_fOhm_m2": 0.6382, "perfect_crystal's_ballistic_conductance_per_fOhm_m2": 1.36, "percent_of_channels_reflected": 53.2, "program's_estimate_of_the_k_sum's_error_in_the_conductance_percent": 0.6}}, "clean_boundary's_specific_resistance_fOhm_m2": {"r²SCAN": 0.655, "PBEsol": 0.622, "LAK": 0.697}, "added_resistance_fOhm_m2": {"r²SCAN": 0.149, "PBEsol": 0.155, "LAK": 0.137}, "added_as_percent_of_the_clean": {"r²SCAN": 23, "PBEsol": 25, "LAK": 20}, "agreement": "All 3 methods with a value have it raise the resistance, by 20% to 25%.", "in_r²SCAN": {"guest's_neighbours_within_1.25_times_its_shortest_bonds_A": {"Ru": [2.55, 2.57, 2.62, 2.62, 2.64, 2.64, 2.64, 2.64], "Al": [3.01, 3.01, 3.01, 3.01, 3.12, 3.12]}, "widening_over_the_clean_boundary_A": 0.06, "grains'_slide_from_the_start_A": 0.0, "largest_change_in_a_distance_under_3.5_A_from_the_start_A": 0.09, "guest's_Bader_charge_e": 0.85}, "notes_on_the_results": {"doubts": ["In r²SCAN and PBEsol and LAK this cell or the clean one lacks the second, refined self-consistent run, so their difference is less sure."]}}, {"guests_per_nm2": 4.59, "guests'_spacing_along_their_rows_and_between_those_A": [4.2, 5.2], "doubts": ["Some of these results are doubtful; see the notes after them."], "results": {"r²SCAN": {"specific_resistance_fOhm_m2": 1.19, "conductance_per_fOhm_m2": 0.5205, "perfect_crystal's_ballistic_conductance_per_fOhm_m2": 1.37, "percent_of_channels_reflected": 61.9, "program's_estimate_of_the_k_sum's_error_in_the_conductance_percent": 0.7}, "PBEsol": {"specific_resistance_fOhm_m2": 1.15, "conductance_per_fOhm_m2": 0.5315, "perfect_crystal's_ballistic_conductance_per_fOhm_m2": 1.37, "percent_of_channels_reflected": 61.1, "program's_estimate_of_the_k_sum's_error_in_the_conductance_percent": 0.7}, "LAK": {"specific_resistance_fOhm_m2": 1.22, "conductance_per_fOhm_m2": 0.5112, "perfect_crystal's_ballistic_conductance_per_fOhm_m2": 1.36, "percent_of_channels_reflected": 62.5, "program's_estimate_of_the_k_sum's_error_in_the_conductance_percent": 0.7}}, "clean_boundary's_specific_resistance_fOhm_m2": {"r²SCAN": 0.655, "PBEsol": 0.622, "LAK": 0.697}, "added_resistance_fOhm_m2": {"r²SCAN": 0.534, "PBEsol": 0.528, "LAK": 0.526}, "added_as_percent_of_the_clean": {"r²SCAN": 82, "PBEsol": 85, "LAK": 76}, "agreement": "All 3 methods with a value have it raise the resistance, by 76% to 85%.", "in_r²SCAN": {"guest's_neighbours_within_1.25_times_its_shortest_bonds_A": {"Ru": [2.57, 2.6, 2.62, 2.62, 2.65, 2.65, 2.65, 2.65], "Al": [3.01, 3.01, 3.01, 3.01, 3.14, 3.14]}, "widening_over_the_clean_boundary_A": 0.1, "grains'_slide_from_the_start_A": 0.01, "largest_change_in_a_distance_under_3.5_A_from_the_start_A": 0.09, "guest's_Bader_charge_e": 0.82}, "notes_on_the_results": {"doubts": ["In r²SCAN and PBEsol and LAK this cell or the clean one lacks the second, refined self-consistent run, so their difference is less sure."]}}], "the_boundary": {"about": "In r²SCAN, for the clean boundary in the periodic bicrystal. A bond joins unlike atoms within 3.23 Å. An atom is disturbed if its neighbours lie, as a root mean square, over a tenth of the shortest bond from their places in either grain.", "lattice_constants_A": [2.983, 2.983, 2.983], "energy_J_m2": 0.633, "excess_volume_A3_per_A2": 0.14, "repeat's_area_A2": 21.8, "the_boundary's_plane_is": "a mirror", "disturbed_atoms_per_nm2": 27.5, "net_bonds_missing_per_nm2": 9.2, "shortest_distances_A": {"bicrystal": {"Al–Al": 2.72, "Al–Ru": 2.53, "Ru–Ru": 2.51}, "bulk": {"Al–Al": 2.98, "Al–Ru": 2.58, "Ru–Ru": 2.98}}}, "structure_at_4.59_guests_per_nm2": {"guest's_place_among_the_atoms_between_counted_from_0": 15, "repeat_in_the_plane_A": [[4.2186, 0.0, 0.0], [0.0, 5.1668, 0.0]], "lower_crystal": {"fills_the_heights_below_A": 4.332, "vectors_A": [[4.2186, 0.0, 0.0], [0.0, 5.1668, 0.0], [-2.1093, 1.7223, 1.2178]], "atoms_A": [["Ru", 3.164, 3.445, 3.724], ["Al", 3.164, 4.306, 6.159]]}, "atoms_between_A": [["Al", 1.055, 2.58, 4.939], ["Ru", 1.055, 0.0, 4.941], ["Al", 3.164, 4.304, 6.164], ["Ru", 3.164, 1.718, 6.154], ["Ru", 1.055, 3.431, 7.374], ["Al", 1.055, 0.85, 7.386], ["Al", 3.164, 2.565, 8.589], ["Ru", 3.164, 5.144, 8.601], ["Al", 1.055, 4.306, 9.811], ["Ru", 1.055, 1.728, 9.823], ["Al", 3.164, 0.885, 11.001], ["Ru", 3.164, 3.467, 11.084], ["Al", 1.055, 2.608, 12.21], ["Ru", 1.055, 0.039, 12.28], ["Ru", 3.164, 1.694, 13.579], ["W", 3.164, 4.261, 13.579], ["Ru", 1.055, 0.039, 14.878], ["Al", 1.055, 2.608, 14.947], ["Ru", 3.164, 3.467, 16.073], ["Al", 3.164, 0.885, 16.156], ["Ru", 1.055, 1.728, 17.335], ["Al", 1.055, 4.306, 17.346], ["Ru", 3.164, 5.144, 18.556], ["Al", 3.164, 2.565, 18.568], ["Al", 1.055, 0.85, 19.772], ["Ru", 1.055, 3.431, 19.784], ["Al", 3.164, 4.304, 20.994], ["Ru", 3.164, 1.719, 21.003], ["Al", 1.055, 2.58, 22.218], ["Ru", 1.055, 0.0, 22.217]], "upper_crystal": {"fills_the_heights_above_A": 22.825, "vectors_A": [[-4.2186, 0.0, 0.0], [0.0, -5.1668, 0.0], [2.1093, -1.7223, 1.2178]], "atoms_A": [["Ru", 3.164, 5.168, 18.563], ["Al", 3.164, 4.306, 20.998]]}}, "run_times": ["r²SCAN relaxation between two leads, in our DFT code (54 atoms): 11 s on one H200.", "r²SCAN relaxation of a bicrystal and its third vector, in our DFT code, 2 runs (88 to 176 atoms): 87 to 93 s each on 32 vCPUs (AMD EPYC, Intel Xeon).", "r²SCAN relaxation of a bicrystal and its third vector, in our DFT code, 2 runs (88 to 176 atoms): 8 to 10 s each on one H200.", "r²SCAN relaxation between two leads, in our DFT code, 3 runs (54 to 216 atoms): 112 to 434 s each on 32 vCPUs (Intel Xeon).", "r²SCAN transmission in our DFT code (312 atoms): 210 s on one H100.", "PBEsol transmission in our DFT code, 2 runs (78 to 312 atoms): 56 to 228 s each on one H100.", "LAK transmission in our DFT code, 2 runs (78 to 312 atoms): 61 to 289 s each on one H100.", "r²SCAN transmission in our DFT code, 3 runs (78 to 156 atoms): 172 to 1,129 s each on 32 vCPUs (AMD EPYC, Intel Xeon).", "PBEsol transmission in our DFT code, 2 runs (78 to 156 atoms): 388 to 723 s each on 32 vCPUs (AMD EPYC, Intel Xeon).", "LAK transmission in our DFT code, 2 runs (78 to 156 atoms): 343 to 3,616 s each on 32 vCPUs (Intel Xeon).", "r²SCAN relaxation of a bicrystal and its third vector, in our DFT code, 2 runs (44 atoms): 29 to 38 s each on 16 vCPUs (AMD EPYC)."]}